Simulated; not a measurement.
{"formula": "NiGe", "space_group": "Pnma", "property": "Seebeck coefficient against doping and temperature", "of": {"carriers": "holes"}, "method": {"name": "Boltzmann equation at a constant relaxation time, on r²SCAN's bands with spin–orbit coupling", "program": "The DFT code and BoltzTraP2 26.3.1", "known_error": "In our tests on six undoped semimetals at 300 K, it had the wrong sign in four, and missed the measured coefficients by 9 to 177 μV/K. In later tests with the DFT code on ScAs and WSi₂, whose bands overlap by over 1 eV, it had the right signs, and missed their small coefficients by up to 7 μV/K. Our only test on a doped crystal whose bands overlap by over 0.1 eV in r²SCAN was Cu₃SbSe₄, which is really a semiconductor, and there it missed measured coefficients by up to 340 μV/K."}, "notes": ["Each mass is that of one parabolic band with as many holes and the same conductivity or Seebeck coefficient. Those are of the holes alone, and count the undoped crystal's own among them. The Seebeck mass is null where no such band was found.", "The values without an axis are for grains of all orientations side by side.", "While one sign of carrier conducts, the coefficient depends on how the relaxation time changes with energy, and not on its length. The second set of values has scattering in proportion to the density of states, which in doped crystals missed measurements by more, nearly always falling short, and sometimes had the wrong sign. Among undoped semimetals it had the measured sign in CoSi, NbP, NbAs, TaAs and ScAs, but on r²SCAN's bands not in Fe₂VAl.", "Doping only moves the Fermi level in the static crystal's bands, which is crude at 10²¹ per cm³. Phonon drag and polarons are left out, and whether the crystal can be so doped or so heated isn't calculated."], "caution": "Some of these results are doubtful; see the notes after them.", "structure": {"cell": {"a": 5.317, "b": 3.443, "c": 5.807}, "sites": [["Ni", "4c", 0.0049, 0.25, 0.1924], ["Ge", "4c", 0.1906, 0.25, 0.5857]], "relaxed_in": "r²SCAN", "starting_structure": "a measured one from the Crystallography Open Database"}, "values": {"seebeck_coefficient_microvolt_per_K": null}, "ground_state": {"method": "r²SCAN", "program": "dft", "energy_above_hull_meV_per_atom": 0, "magnetic_order": "none"}, "notes_on_the_results": {"notes": ["The interpolation misses further points by about 15 meV, which is more than our check allows. So the figures are only a guide, and aren't counted as this crystal's values.", "The undoped crystal's own electrons and holes change the coefficient by 10 μV/K or more up to 10²¹ per cm³ at 300 K, up to 10²¹ at 600 K and up to 10²¹ at 900 K, and the second set's often at heavier doping and lower temperature too. Those values, of which some even have their sign reversed, hang on the overlap, and on giving electrons and holes the same relaxation time.", "The bands have an overlap of 1.99 eV, against an overlap of 2.01 eV without spin–orbit coupling. A narrow gap or an overlap can change much with the method, and these results with it.", "Within 0.3 eV of their top, the valence bands have maxima at a point near k = (0.44, 0, 0.21) (4 valleys). Here k is in the reciprocal axes of the conventional cell. Valleys with a barrier of under 15 meV between them count as one.", "BoltzTraP2 interpolated the bands from 739 k-points that symmetry leaves distinct, and misses further points in and around the overlap by about 15 meV.", "If the real crystal has a gap, even HSE06 may leave it too narrow or closed, since the structure was relaxed without one, which can move the bonds that set it.", "The undoped values hang on the overlap, and the coefficient above all on the assumption that electrons and holes have the same relaxation time.", "No doping that was calculated gives the coefficient the carriers' own sign, so they have no power factor."]}, "run_times": {"this_property": ["r²SCAN+SOC single point with band energies, 5 runs (8 atoms, 480 k-points): from 15 s (bands at 141 k-points) to 34 s (bands at 257 k-points) on 16 vCPUs (AMD EPYC), summing to 1.9 min.", "BoltzTraP2, band interpolation and Boltzmann transport (8 atoms, 12 bands, 739 irreducible k-points): 41 s on 4 vCPUs (Intel Xeon).", "BoltzTraP2, band interpolation and search for valleys (8 atoms, 12 bands, 739 irreducible k-points): 32 s on 4 vCPUs (Intel Xeon).", "Together these used 36 vCPU-minutes."]}}